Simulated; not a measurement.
{"formula": "SrInAs", "space_group": "P3m1", "property": "band gap", "method": {"name": "HSE06, without phonons or spin–orbit coupling, but for the values that name the coupling", "program": "dft", "known_error": "In our tests on 27 semiconductors to which it gave under 1 eV, HSE06 missed the measured gap by 0.2 eV on average."}, "notes": ["HSE06's band edges were sought on its k-mesh, at points where the ground state's bands lie at or near their edges, and where its own levels pointed to a narrower gap. So a place that symmetry doesn't fix is usually taken from those bands, and is only rough.", "In our tests on 16 gaps under 4 eV, HSE06 with the coupling was 0.2 eV narrower than measured on average, and it can be 1 eV narrower in an ionic crystal.", "Coordinates of k are in the reciprocal axes of the conventional cell."], "structure": {"cell": {"a": 4.298, "c": 5.556}, "sites": [["Sr", "1a", 0, 0, 0], ["In", "1b", "1/3", "2/3", 0.4421], ["As", "1c", "2/3", "1/3", 0.6719]], "relaxed_in": "r²SCAN+rVV10", "starting_structure": "a calculated one from the Alexandria database"}, "values": {"band_gap_eV": 0.62, "gap_type": "indirect", "valence_top_at": "near k = (0.04, 0.01, 0.5)", "conduction_bottom_at": "near k = (0.4, 0, 0.14)", "least_direct_gap_eV": 0.72, "least_direct_gap_at": "A", "band_gap_with_spin_orbit_eV": 0.57}, "ground_state": {"method": "r²SCAN+rVV10", "program": "dft", "energy_above_hull_meV_per_atom": 97, "band_gap_eV": 0.58, "magnetic_order": "none"}, "notes_on_the_results": {"notes": ["The gap with spin–orbit coupling is HSE06's, less the 0.05 eV that the coupling takes from the gap in r²SCAN on this structure.", "The remaining notes are on the crystal's structure and ground state.", "Another structure of this formula, one from Alexandria in space group Pnma, lies 83 meV per atom below the crystal."]}, "run_times": {"this_property": ["HSE06 single point with band energies (3 atoms, 240 k-points, bands at 5 k-points): 11 s on 16 vCPUs (AMD EPYC).", "r²SCAN single point, 2 runs (3 atoms): 2 s (108 k-points) and 4 s (525 k-points) on 4 vCPUs (AMD EPYC).", "r²SCAN single point with band energies, 5 runs (3 atoms, 288 k-points): from 4 s (bands at 27 k-points) to 7 s (bands at 172 k-points) on 4 vCPUs (AMD EPYC), summing to 23 s.", "r²SCAN+SOC single point with band energies (3 atoms, 240 k-points, with a search for the band edges over many further k-points): 11 s on 4 vCPUs (AMD EPYC).", "Together these used 5.6 vCPU-minutes.", "Of these, the runs added for a study of the band edges with spin–orbit coupling (methods run: r²SCAN, r²SCAN+SOC) used 2.7 vCPU-minutes.", "A calculation may also rest on runs that weren't added for it."]}}